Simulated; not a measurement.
{"material": "amorphous Sb₅₀Se₅₀", "family": "selector and phase-change alloys", "design": {"base": "Se", "second": "Sb", "second_percent": 50, "third": null, "third_percent": 0, "fourth": null, "fourth_percent": 0}, "nominal_atomic_percent": {"Sb": 50.0, "Se": 50.0}, "method": "A learned potential (a NEP) cooled 6 melts of about 100 atoms (starting temperature 1200 K) at 0.7 K/ps, under 0.3 GPa, and another, PET-MAD, annealed them. r²SCAN+rVV10 then relaxed each glass's atoms and volume at 0 K. The melts were cooled under a load, which was chosen to bring six trial glasses near their measured densities. So fast a quench leaves more disorder than a real glass has, and the composition may really crystallise or unmix. The cells were relaxed in r²SCAN+rVV10 at one k-point, without spin, first by VASP and then more tightly by our DFT code, which moved a cell's atoms by up to 0.12 Å. The density, the neighbours, the spectrum and HSE06's levels are our DFT code's, of the cells as it left them. The moduli, the formation energy and any dielectric constant are VASP's, of the cells as VASP had left them. A cell counts as relaxed if no force is over 0.15 eV/Å. A learned potential proposes how the ions follow a strain or a field, and directions in which it slides are pinned. That can leave one cell's modulus a fifth too high. The moduli are Voigt's averages, an upper bound. Neighbours are counted within 0.4 Å of the sum of their covalent radii but not across four-membered rings, and their means are over the atoms. The mean bond length averages each kind of bond's median. The formation energy is from the elements' crystals and molecules, whose runs had their own cutoff and k-meshes, with no correction. The electrons' responses are plain r²SCAN's. The spectrum is our DFT code's, of independent electrons on a 2×2×2 mesh, with the empty bands raised by HSE06's shift. Tauc's line is fitted where α is 100,000 to 400,000 per cm. The index is at 1550 nm, from that spectrum alone. The index leaves out the defects' absorption, below the Tauc gap or under 0.25 eV in r²SCAN. From that cut up to the foot of the range of Tauc's fit, or to 0.2 eV above the cut if that is higher, ε₂ is capped by a curve of Tauc's form, (1 − cut/E)², which is scaled to meet the spectrum there, so that ε₂ falls to zero with no step. That shape is a choice. The index's standard error holds the cut and the cap still. A nearly gapless cell's index can be a fifth from the others'. In plain r²SCAN the mean gap of the cells is 0.75 eV at Γ, but 0.53 eV on the spectrum's mesh, so a gap at Γ can overstate a cell's band gap.", "check_against_measurements": {"summary": "Against measurements on chalcogenide films and glasses, this method's mean error, and its root-mean-square error in a change, were: density 3% low and 4% (32 cases, and 1 with no value); Young's modulus 14% low and 20% (32 cases); index 7% high and 11% (18 cases); dielectric constant κ 4% high and 24% (8 cases, and 2 with no value); Tauc gap 22% low and 29% (27 cases). Over amorphous materials of all sorts, they were 1% high and 2% for 50 bond lengths, and 1% high and 13% for 53 coordination numbers. Between like materials the Tauc gap did no better than predicting no change. There were too few cases to judge dielectric constant κ. No formation energy or thermal conductivity was compared. The check didn't have the cap on the spectrum, or our DFT code's relaxation, spectra and levels, so the errors with those are untested.", "properties": {"density": {"bar": "met", "least_change_taken_as_resolved": "10%"}, "Young's modulus": {"bar": "missed, with an error in a change of 20%, against a bar of 13% and 44% for predicting no change", "least_change_taken_as_resolved": "22%"}, "refractive index": {"bar": "missed, with an error in a change of 11%, against a bar of 3.5% and 22% for predicting no change", "least_change_taken_as_resolved": "13%"}, "mean bond length": {"bar": "missed, with an error in a change of 2.7% among films, against a bar of 2% and 22% for predicting no change", "least_change_taken_as_resolved": "4%"}, "mean coordination number": {"bar": "missed, with an error in a change of 13% (15% among films), against a bar of 10% and 69% for predicting no change", "least_change_taken_as_resolved": "17%"}}, "failed": {"Tauc gap, between like materials": "an error in a change of 29%, against a bar of 9% and 24% for predicting no change"}}, "caution": "Some of these results are doubtful; see the notes after them.", "density_g_per_cm3": {"mean": 5.411, "standard_error": 0.032, "cells": 5}, "youngs_modulus_gpa": null, "refractive_index": {"mean": 3.752, "standard_error": 0.065, "cells": 5}, "static_dielectric_constant": {"mean": 27.413, "standard_error": 0.031, "cells": 2}, "tauc_gap_ev": {"mean": 0.942, "standard_error": 0.049, "cells": 5}, "mean_coordination": {"mean": 2.624, "standard_error": 0.016, "cells": 5}, "mean_bond_length_angstrom": {"mean": 2.693, "standard_error": 0.002, "cells": 5}, "formation_energy_ev_per_atom": {"mean": -0.127, "standard_error": 0.002, "cells": 5}, "reuss_lower_bound_on_youngs_modulus_gpa": null, "neighbours": {"Sb": {"Sb": {"number": 1.04, "median_distance_angstrom": 2.917}, "Se": {"number": 2.104, "median_distance_angstrom": 2.638}}, "Se": {"Sb": {"number": 2.104, "median_distance_angstrom": 2.638}}}, "spectrum": {"note": "Near and below the gap it includes the defect states that so fast a quench leaves. There one cell's transition can dominate, and so coarse a mesh can exaggerate it. Points that those lowest transitions dominate are left out.", "photon_energy_ev": [0.9, 1.4, 1.9, 2.4, 2.9, 3.4, 3.9], "epsilon_2": [1.135, 4.317, 8.695, 12.849, 15.59, 15.935, 14.828]}, "each_cells_hse06_gap_between_levels_at_gamma_ev": [0.939, 1.01, 1.11, 1.291, 0.64], "hse06_shift_of_the_spectrum_ev": 0.299, "each_cells_refractive_index": [3.689, 3.802, 3.703, 3.586, 3.967], "notes_on_the_results": {"why_null": "Values of youngs_modulus_gpa and reuss_lower_bound_on_youngs_modulus_gpa that aren't known to be sound are left out.", "remarks": ["1 of the 6 melts ended with crystallites or stacked layers, and is left out.", "Cell 3 gave no response to a field. The electrons didn't reach self-consistency.", "HSE06's highest filled and lowest empty levels at Γ may be a defect's.", "HSE06's shift is how much further apart it puts the six levels on each side of the gap, on average, than r²SCAN does.", "Tauc's line is fitted to the cells' mean r²SCAN spectrum of independent electrons, raised by HSE06's shift, where α is 100,000 to 400,000 cm⁻¹.", "The cells that have a spectrum have a mean density of 5.411 g/cm³.", "The index depends on the place and the shape of its cut. With a linear ramp from 0.2 eV below the cut to 0.2 eV above it, in place of the cap, it would be 3.831."]}, "run_times": ["melt and quench on a learned NEP in LAMMPS, and an anneal on PET-MAD-S 1.6, 6 runs (100 atoms): 675 to 1,226 s each on 4 vCPUs (AMD EPYC, Intel Xeon).", "r²SCAN+rVV10 relaxation in our DFT code, 5 runs (100 atoms): 55 to 230 s each on 8 vCPUs (AMD EPYC, Intel Xeon).", "r²SCAN optical spectrum and HSE06 levels in our DFT code, 5 runs (100 atoms): 115 to 485 s each on 16 vCPUs (AMD EPYC, Intel Xeon)."]}